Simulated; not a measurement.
{"step": "Co(CH2CHCH2)(CO)3* + O* → Co(CH2CHCH)(CO)3* + OH*", "face": "Co(0001)", "about": "Part of a network of reactions for the thermal atomic layer deposition of Co on itself. The slab was cut from the crystal at rev-vdW-DF2's lattice (a = 2.478, c = 4.003 Å), and is 6.0 Å thick, with its lowest 50% of atoms held. It's a magnet in rev-vdW-DF2, with up to 1.7 μB on an atom, and the learned potentials that proposed its structures take no spin. In rev-vdW-DF2's tests of this slab with Cl, CO and an adatom, a finer k-mesh than the energies' moved an energy of adsorption by up to 0.02 eV (1.2%), a wider cell (where the site was the same) by 0.01 eV (0.7%), and more held layers by 0.02 eV (0.9%), where the percentages are of those energies' mean size. r²SCAN+rVV10 makes the clean slab a stronger magnet than rev-vdW-DF2 does (1.80 μB an atom against 1.67), and can stand apart on it: counted from CH₄ and H₂, it puts a C atom 0.67 eV higher, against at most 0.13 on the pure metals without spin.", "method": "Plane-wave PAW DFT in our DFT code. rev-vdW-DF2 made the structures and vibrations, from starts that learned potentials proposed, and r²SCAN+rVV10, optB88-vdW and RPBE are single points on those structures. optB88-vdW is close kin to rev-vdW-DF2, so their agreement shows little, and RPBE has no dispersion, so it binds large fragments too weakly. A star marks what is adsorbed. Each fragment is alone in its cell on a clean face, where a film that grows is crowded and rough. Energies are electronic, with no zero-point energy unless they say so. The slab is Co100, with its lowest 50 atoms held, in a cell of 1.33 nm² by 22.5 Å, with a dipole correction. Its k-mesh is 2×2 shifted for structures and 2×2 shifted for energies, which are extrapolated from a Gaussian smearing of 0.2 eV. Each energy had a search for lower electronic states. rev-vdW-DF2's also tested for a magnet, and the other methods have spin only where it found one. Wavenumbers are with the slab held still, so by the reduced mass the stretch of a bond to one of its atoms is too low, by up to about half where that atom is much the lighter. Reactants and products are each at their lowest found, and apart, from runs that aren't among those timed here. For a metal complex that any cycle doses, a whole silane, H2, O2, O3 and N2O, that is only among the forms in which it lands from the gas. Atoms count as bonded within 1.22 times the sum of their covalent radii plus 0.1 Å, and hollows of different stacking aren't told apart.", "search": "The learned potential PET-MAD began 18 scans and 40 guesses with the bonds half made, and refined the lowest, which it also tried at 24 other places. Another learned potential climbed from 32 copies of the lowest tops. DFT tried 3 of the lowest paths, and a lower one may exist. Moves between sites and conformers are taken to be faster than the step. One calculator jumped between all these structures, which is the likely cause of any warning on its trajectory's energy.", "known_errors": ["Against 15 barriers of small molecules on Ru, Rh, Ir and NiAl, derived from measurements (three are those of functionals that match molecular beams, one of them RPBE), the mean absolute error was 0.41 eV (46% of the mean size) in rev-vdW-DF2, 0.50 (55%) in r²SCAN+rVV10, 0.35 (39%) in optB88-vdW and 0.16 (18%) in RPBE. On average rev-vdW-DF2 put the 7 from the gas 0.56 eV (77%) too low, the 5 splittings on the surface 0.29 eV (31%) too low and the 3 recombinations 0.28 eV (22%) too high. In rev-vdW-DF2, 29 differences between them of over 0.2 eV (0.87 on average) were 58% off, and 86% had the right sign. So rev-vdW-DF2 missed our pass mark (0.2 eV and 25%, with differences under 50% off and 85% right in sign). RPBE met it. Trends between faces are barely tested. No measured case had a halogen, a precursor or a large ligand, or was on Mo or a silicide.", "In all 26 whole reactions that were checked against tabulated enthalpies (of metal halides, carbonyls and RuO₄), all four methods put the way from the gaseous precursor to the film too far uphill, by a mean 1.6 to 1.9 eV a molecule (47% to 57% of the mean size). Their spread doesn't show this error, and how it's shared among the steps is unknown.", "A random 162 steps were searched again on PET-MAD alone, about three times as hard and from another seed. In rev-vdW-DF2 its top was over 0.1 eV lower (about 14% of a typical barrier) in 24, and that much higher in 11. Only 10 of the lower ones were converged saddles that lead to the products, and those were at most 0.5 eV lower.", "As a test of the program alone, VASP made r²SCAN+rVV10 single points on the same structures for 1099 steps of smaller fragments without spin. Its barriers differed from our DFT code's by a mean 0.004 eV (0.6% of their mean size), and by at most 0.03."], "outcome": "The top is a saddle that was converged on DFT's forces, with a negative curvature along its mode. DFT relaxations from its two sides gave the structures before and after it. Those could stop at 0.05 eV/Å, so either may be a shelf and no true minimum.", "top_above_the_reactants_eV": {"rev-vdW-DF2": 1.18, "r²SCAN+rVV10": 0.88, "optB88-vdW": 1.23, "RPBE": 1.15, "range": "0.35 eV, 32% of their mean size (0.35 eV without RPBE)"}, "reaction_energy_eV": {"rev-vdW-DF2": -0.11, "r²SCAN+rVV10": -0.43, "optB88-vdW": 0.01, "RPBE": 0.06, "range": "0.49 eV, 321% of their mean size (0.44 eV without RPBE)", "signs": "differ, but only by RPBE's"}, "rates": {"about": "By transition-state theory, at kT/h over the highest in free energy of the top and the two sides, with no tunnelling, diffusion or count of equivalent paths. Where two fragments meet, a constant is per site, and is to be multiplied by both coverages. The adsorbate's atoms vibrate harmonically on a rigid slab, with imaginary modes and those under 50 cm⁻¹ raised to that, which understates the entropy of what is loosely bound.", "°C": [200, 300, 400], "forward": {"rev-vdW-DF2_zero_point_change_to_the_top_eV": -0.11, "rev-vdW-DF2_prefactor_over_the_top_at_300_°C_per_s": "1.2e+13", "log10_rate_constant_per_s": {"rev-vdW-DF2": [1.6, 3.6, 5.1], "r²SCAN+rVV10": [4.8, 6.3, 7.3], "optB88-vdW": [1.1, 3.3, 4.8], "RPBE": [1.9, 3.9, 5.3], "range": [3.7, 3.0, 2.5], "range_without_RPBE": [3.7, 3.0, 2.5]}}, "backward": {"rev-vdW-DF2_zero_point_change_to_the_top_eV": -0.05, "rev-vdW-DF2_prefactor_over_the_top_at_300_°C_per_s": "1.1e+13", "log10_rate_constant_per_s": {"rev-vdW-DF2": [-0.2, 2.1, 3.8], "r²SCAN+rVV10": [-0.4, 2.0, 3.6], "optB88-vdW": [0.7, 2.8, 4.4], "RPBE": [1.9, 3.9, 5.2], "range": [2.3, 1.9, 1.6], "range_without_RPBE": [1.1, 0.8, 0.8]}}}, "in_rev-vdW-DF2": {"apart": {"Co(CH2CHCH2)(CO)3*": "Co to 3 Co; C to 1 Co; C to 3 Co (×3); O to 1 Co", "O*": "O to 3 Co", "Co(CH2CHCH)(CO)3*": "Co to 3 Co; C to 3 Co (×4); C to 1 Co; O to 1 Co (×2)", "OH*": "O to 3 Co"}, "along_the_path": {"before": {"eV_against_the_top_on_the_structures_mesh": -0.81, "parting_C7–H8_Å": 1.11, "forming_H8–O16_Å": 2.2, "bonded": "Co to 3 Co; C to 2 Co (×3); O to 1 Co (×2); O to 3 Co"}, "top": {"eV_against_the_top_on_the_structures_mesh": 0.0, "parting_C7–H8_Å": 1.47, "forming_H8–O16_Å": 1.25, "bonded": "Co to 3 Co; C to 2 Co (×2); H to 1 Co; O to 1 Co (×2); C to 3 Co; O to 3 Co"}, "after": {"eV_against_the_top_on_the_structures_mesh": -0.7, "parting_C7–H8_Å": 3.06, "forming_H8–O16_Å": 0.97, "bonded": "Co to 3 Co; C to 3 Co; C to 1 Co; C to 2 Co; O to 3 Co"}}, "at_the_top": {"bonds_to_the_slab_Å": {"Co1–Co(s)": [2.39, 2.46, 2.59], "C7–Co(s)": [2.02, 2.06], "H8–Co(s)": [1.8], "C12–Co(s)": [1.92, 2.3], "O13–Co(s)": [2.21], "C14–Co(s)": [1.93, 2.11, 2.22], "O15–Co(s)": [2.14], "O16–Co(s)": [1.9, 1.9, 2.14]}, "own_bonds_Å": {"Co1–C2": 2.05, "Co1–C5": 2.37, "C2–C5": 1.43, "C5–C7": 1.44, "Co1–C10": 1.74, "C10–O11": 1.15, "Co1–C12": 1.88, "C12–O13": 1.21, "Co1–C14": 1.9, "C14–O15": 1.23, "H8–O16": 1.25}, "bader_charge_e": -1.95, "bader_charges_e": {"Co1": 0.52, "C2": -0.1, "C5": -0.1, "C7": -0.44, "C10": 0.96, "O11": -1.11, "C12": 0.54, "O13": -1.11, "C14": 0.42, "O15": -1.08, "O16": -1.0}, "work_function_eV": {"clean": 5.22, "with_it": 5.08}, "d_band_centre_of_the_bonded_atoms_when_clean_eV": -1.39, "moment_of_the_cell_μB": {"clean": 165.6, "with_it": 163.63}, "largest_move_of_a_slab_atom_Å": 0.27, "wavenumbers_cm-1": "1501i 53 56 72 82 92 125 141 156 183 204 220 222 283 311 330 343 351 373 378 407 416 439 464 478 495 537 543 590 760 789 912 940 956 1040 1141 1175 1208 1345 1397 1442 1507 1597 2008 2836 2927 3013 3098", "structure_Å": "Co1 0.00 0.00 2.02; C2 -0.87 -1.17 3.46; H3 -1.64 -0.60 3.99; H4 -0.09 -1.58 4.10; C5 -1.29 -1.96 2.35; H6 -0.61 -2.81 2.10; C7 -2.60 -1.98 1.76; H8 -2.88 -3.43 1.76; H9 -3.36 -1.42 2.33; C10 0.52 1.06 3.30; O11 0.86 1.76 4.15; C12 1.69 -0.75 1.70; O13 2.77 -1.00 2.20; C14 -1.58 0.93 1.55; O15 -2.57 1.39 2.13; O16 -2.94 -4.61 1.36; Co(s) -1.69 -0.88 0.27; Co(s) 0.84 -0.93 -0.01; Co(s) -0.49 1.32 0.01; Co(s) -2.97 -2.94 0.02; Co(s) 3.29 -0.87 0.06; Co(s) -3.01 1.32 0.03; Co(s) -4.23 -5.17 0.08; Co(s) -1.67 -5.18 0.07"}}, "notes": ["Whatever has over nine atoms other than H is in a wider cell than the rest. Each energy is taken against its own cell's clean slab."], "doubts": ["Some of these results are doubtful; see the notes after them."], "notes_on_the_results": {"doubts": ["Co(CH2CHCH2)(CO)3* has a ligand that touches its Co only by another atom than the usual C, which is 2.51 Å away.", "Co(CH2CHCH2)(CO)3* changes the cell's moment by -3.0 μB in rev-vdW-DF2, but by +0.1 in r²SCAN+rVV10, so their magnetic states may differ.", "Co(CH2CHCH)(CO)3* changes the cell's moment by -2.9 μB in rev-vdW-DF2, but by +0.7 in r²SCAN+rVV10, so their magnetic states may differ.", "The top changes the cell's moment by -2.0 μB in rev-vdW-DF2, but by +1.0 in r²SCAN+rVV10, so their magnetic states may differ."]}, "run_times": ["a search for a fragment's poses with the learned potential PET-MAD (115 atoms): 2,451 s on 16 vCPUs (AMD EPYC).", "a search for a step's saddles with the learned potential PET-MAD (116 atoms): 3,866 s on 16 vCPUs (Intel Xeon).", "rev-vdW-DF2 search for a saddle and its ends in our DFT code, with the learned potential PET-MAD choosing the steps (116 atoms): 3,618 s on 16 vCPUs (AMD EPYC).", "rev-vdW-DF2 relaxation of a slab in our DFT code (100 atoms): 225 s on 16 vCPUs (AMD EPYC).", "rev-vdW-DF2 single point on a slab in our DFT code, with a search for lower electronic states, 3 runs (100 to 116 atoms): 259 to 592 s each on 16 vCPUs (AMD EPYC, Intel Xeon).", "r²SCAN+rVV10 single point on a slab in our DFT code, with a search for lower electronic states, 2 runs (100 to 116 atoms): 455 to 554 s each on 16 vCPUs (AMD EPYC).", "optB88-vdW single point on a slab in our DFT code, with a search for lower electronic states, 2 runs (100 to 116 atoms): 285 to 1,429 s each on 16 vCPUs (AMD EPYC, Intel Xeon).", "RPBE single point on a slab in our DFT code, with a search for lower electronic states, 2 runs (100 to 116 atoms): 281 to 1,212 s each on 16 vCPUs (AMD EPYC, Intel Xeon).", "searches for saddles and their ends with a learned potential, and not DFT (116 atoms): 19 s on one shared H100.", "rev-vdW-DF2 force constants of an adsorbate by finite differences in our DFT code, 3 runs (116 atoms): 1,407 to 3,768 s each on 16 vCPUs (AMD EPYC, Intel Xeon)."]}